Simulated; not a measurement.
{"what": "the O 1s and Hf 4f XPS lines at a defect", "defect": "interstitial H", "place": "0.4 Å into the monolayer WSe₂ from interface 1, monolayer WSe₂ under amorphous HfO₂", "stack": "amorphous HfO₂ on monolayer WSe₂", "series": ["XPS lines: interstitial H in a stack of amorphous HfO₂ on monolayer WSe₂, by its depth at interface 1, monolayer WSe₂ under amorphous HfO₂"], "model": "The clean cell has 210 atoms and is 13.2 × 11.4 Å in the plane. It repeats 6 Å of monolayer WSe₂ and 14 Å of amorphous HfO₂, with no vacuum. The periodic stack alternates unstrained monolayer WSe₂ with amorphous HfO₂, whose outermost O atoms are 12 Å apart, across van der Waals gaps. Two Se atoms have weak bonds, of 3.2 and 3.3 Å, to exposed Hf. The oxide's faces have 2.7 hydroxyl groups per nm². The oxide was melted and quenched alone, between flat walls, on the learned potential NEP89, and then annealed on the learned potential PET-MAD, while a restraint kept the film from polarising along the normal. This one was chosen from 8 that r²SCAN+rVV10 relaxed, by their energies, gaps, built-in fields and odd coordinations. r²SCAN+rVV10 aged it by keeping whichever of 126 local disturbances lowered it, and relaxed its atoms and its period. It is one model of many possible local structures.", "method": "XPS binding energies by ΔSCF in VASP 6.6.1, with plane waves to 420 eV and PAW potentials, in the screened hybrid HSE06, the meta-GGA r²SCAN and the GGA PBEsol, each self-consistent. A binding energy is the total energy with one core electron taken from one atom, less the ground state's, with the atoms held. The valence electrons relax about the hole. The hole is spherical and has no spin, and the other core electrons are frozen, so there are no multiplets, spin–orbit splittings, satellites or widths. The structures were relaxed beforehand in our DFT code's HSE06 with D3(BJ). The runs have the one k-point (¼, ¼, ¼). The electron leaves the cell, and the hole's periodic images are removed by this study's own solution of Komsa and Pasquarello's model, with the layers' calculated optical permittivities. That leaves a lone hole at its nearest interface, with the thick layer on each side going on for ever, and with any layer of under 8.5 Å between them as it is. No layer has free carriers. That model has 0.9 Å of vacuum on each side of the monolayer, which best fitted the calculated potential about holes in such stacks. The defect has the lowest form that a search found near its site, from starts that were built by rule or proposed by learned potentials. It's named as it was built, and its bonds show what it became. Only a few of the added and near atoms have a hole. Most near ones were picked for a bond to an added atom or for the largest change of their potential in our DFT code, so they aren't typical. Each charge has the spin that a search for lower electronic states found in our DFT code, and keeps it with the hole. Of the charges that stayed at the defect, those given are up to three that HSE06 has lowest as the Fermi level crosses the gap of monolayer WSe₂, with the one at its top, and the neutral one of a bare O vacancy. None under −4 was tried, and those over +4 only for some impurities and added protons. The defect's own images are removed by that model too, with static permittivities, and its cell is lined up with the clean stack at the far atoms. The PAW files are H, Hf_sv_GW, O, Se_GW and W_sv_GW. VASP's warning from BRMIX comes once, as a charged cell's run starts from neutral atoms' densities, and is harmless there. Where mixing didn't settle, a run went on by direct minimisation, and any error from FEXCP is that first try's.", "known_errors": "Against measurements, this study's HSE06 values (r²SCAN's at metals) were off on average by 0.32 eV (28.4%) in 55 shifts of atoms at interfaces or defects (with the right sign in 50 of the 51 of 0.3 eV or more), 0.33 eV (12.1%) in 16 shifts between layers (with the right sign in 16 of the 16 of 0.3 eV or more) and 0.42 eV (42% of a typical shift of 1 eV) in 38 lines counted from another element's or from a metal's Fermi level. Our marks are 25% with nine right signs in ten for each of the first two groups, and 0.5 eV for the third. By those, the first misses. Without GeO₂'s values, whose miss led us to change Ge's PAW file, the first group was 0.29 eV (26.6%) off, and the first misses. 49 more measured values have no calculated one. A measured peak's assignment to a bonding is itself often inferred, and some were measured on another shell, as Ga's and Ge's 3d. Of the shifts in the first two groups, O's 12 were 0.50 eV (32.1%) off. As a test of the frozen core, HSE06's shifts between gas molecules were set against all-electron ΔSCF in PySCF: O 1s was, on average over 15 shifts, 0.02 eV (1%) off; Hf 4f was, on average over 3 shifts, 0.29 eV (21%) too large. In r²SCAN, a cell of twice the area moved six shifts in three clean stacks by up to 0.04 eV (4% of a shift of 1 eV), and a 4 × 4 mesh of k-points by up to 0.01. A shift between two layers includes this model's interface dipole. Its error can only be judged from the band offsets, which have the functional's own error too. Over this study's defects the size checks average 0.02, 0.03 and 0.07 eV at charges 0, ±1 and ±2 (about 9, 3 and 6% of the initial-state changes), though far-reaching forms have none. At ±3 and ±4, where few have one, the correction for the defect's images averages 0.4 eV (25%). No higher charge has one, so those are the least sure. ", "notes": ["With the defect in charge +1, 7 bonds beyond the defect's own atoms have formed or broken, so the changes include a rearrangement of the stack."], "conventions": "A shift is positive where the binding energy is higher, and counts from a layer's mean line in the clean stack: O 1s and Hf 4f from that of the amorphous HfO₂. A mean line is that of the layer's regular inner atoms, with their mean initial state and the mean screening of up to three of them. A shift's initial-state part is that of the core's Kohn–Sham level in the ground state, and its final-state part is the rest, which comes from how the hole is screened. Each binding energy is calculated as a difference from the same line in a gas, and put on an absolute scale by the measured O 1s at 539.9 eV in H₂O (as given in Huang, J. Chem. Theory Comput., 20, 7990, 2024). A shift uses no measured value. The valence edge of monolayer WSe₂ is the lone sheet's, at the layer's middle in the clean stack, in each functional's own bands, and a crystal's includes spin–orbit coupling. Its distance from this cell's last filled level is our DFT code's, with r²SCAN's for PBEsol. A measurement from the Fermi level is higher by that level's height over the edge. An IAO charge is an atom's charge in our DFT code's intrinsic atomic orbitals, in HSE06, without the hole. Atoms keep their numbers in the clean stack. A depth counts from the plane that divides two layers, which an interface's own atoms can lie on either side of. Interface 1 is monolayer WSe₂ under amorphous HfO₂. Interface 2 is monolayer WSe₂ over amorphous HfO₂. Added atoms follow the last. A change is an atom's binding energy with the defect, less its own in the clean stack. Places in Å count from the defect's centre, with z across the layers. A size check is what a cell of twice the area, relaxed again, would add to a line's initial-state part, going by the potential at that atom in our DFT code's HSE06. The values don't include it.", "mean_lines_of_the_clean_stack": [{"line": "Hf 4f", "layer": "amorphous HfO₂", "inner_atoms": 29, "of_which_a_hole_counts_in_the_mean": 3, "shift_eV": "the zero", "Hf 4f binding energy from the valence edge of monolayer WSe₂, less that of gaseous HfF₄ from the vacuum, eV": {"HSE06": -9.31, "r²SCAN": -9.08, "PBEsol": -8.93}, "standard_deviation_of_their_initial_state_shifts_in_PBEsol_eV": 0.28, "slope_of_the_layer's_initial_state_shifts_along_z_in_PBEsol_eV_per_nm": -0.06, "part of the line that is screening by the other layers, in the continuum model, eV": 0.0}, {"line": "O 1s", "layer": "amorphous HfO₂", "inner_atoms": 68, "of_which_a_hole_counts_in_the_mean": 3, "shift_eV": "the zero", "O 1s binding energy from the valence edge of monolayer WSe₂, eV": {"HSE06": 529.74, "r²SCAN": 529.91, "PBEsol": 530.18}, "standard_deviation_of_their_initial_state_shifts_in_PBEsol_eV": 0.26, "slope_of_the_layer's_initial_state_shifts_along_z_in_PBEsol_eV_per_nm": -0.06, "part of the line that is screening by the other layers, in the continuum model, eV": 0.0}], "the_same_atoms_in_the_clean_stack": [{"atom": "O162", "place": "2.8 Å into the amorphous HfO₂ from interface 1", "bonds_angstrom": {"Hf64": 2.108, "Hf68": 2.162, "Hf86": 2.259}, "bond_angles_degrees": [91, 123, 146], "iao_charge": -0.83, "O 1s shift, eV": {"HSE06": -0.2, "r²SCAN": -0.18, "PBEsol": -0.2}, "parts_of_PBEsol's_shift_eV": {"initial_state": -0.08, "final_state": -0.12}}, {"atom": "Hf74", "place": "2.8 Å into the amorphous HfO₂ from interface 1", "bonds_angstrom": {"O168": 1.999, "O174": 2.008, "O182": 2.098, "O159": 2.146, "O193": 2.185, "O109": 2.221}, "iao_charge": 1.56, "Hf 4f shift, eV": {"HSE06": 0.15, "r²SCAN": 0.12, "PBEsol": 0.11}, "parts_of_PBEsol's_shift_eV": {"initial_state": 0.09, "final_state": 0.02}}, {"atom": "O159", "place": "1.5 Å into the amorphous HfO₂ from interface 1", "bonds_angstrom": {"H203": 0.963, "Hf74": 2.146, "Hf64": 2.178}, "bond_angles_degrees": [99, 118, 122], "iao_charge": -0.78, "O 1s shift, eV": {"HSE06": 1.51, "r²SCAN": 1.5, "PBEsol": 1.36}, "parts_of_PBEsol's_shift_eV": {"initial_state": 0.69, "final_state": 0.67}}], "with_the_defect": [{"charge": "+1", "net_spin_moment_mu_B": 0, "Fermi levels at which our DFT code's HSE06 has it lowest of the charges that stayed at the defect, in eV over the valence edge of monolayer WSe₂ where that layer comes nearest, in a gap of 1.75 eV": [0.0, 1.32], "place": "1.7 Å into the amorphous HfO₂ from interface 1", "new_bonds_angstrom": {"Hf91–O163": 2.29, "O162–H211": 0.97}, "broken_bonds_angstrom": {"Hf51–O122": 3.19, "Hf62–O178": 3.09, "Hf65–O183": 2.85, "Hf80–O163": 2.89, "Hf87–O161": 2.96, "Hf91–O140": 2.88}, "atoms_with_a_hole": [{"atom": "O162", "which": "bonded to the added H", "place": "2.7 Å into the amorphous HfO₂ from interface 1", "bonds_angstrom": {"H211": 0.966, "Hf64": 2.097, "Hf68": 2.441, "Hf86": 2.675}, "iao_charge": -0.78, "O 1s shift, eV": {"HSE06": 1.86, "r²SCAN": 1.87, "PBEsol": 1.68}, "parts_of_PBEsol's_shift_eV": {"initial_state": 1.01, "final_state": 0.67}, "change_eV": {"HSE06": 2.07, "r²SCAN": 2.05, "PBEsol": 1.88}, "parts_of_PBEsol's_change_eV": {"initial_state": 1.09, "final_state": 0.79}}, {"atom": "Hf74", "which": "4.9 Å from the defect's centre", "place": "2.9 Å into the amorphous HfO₂ from interface 1", "bonds_angstrom": {"O174": 1.963, "O168": 2.031, "O182": 2.095, "O159": 2.13, "O193": 2.152, "O109": 2.235}, "iao_charge": 1.55, "Hf 4f shift, eV": {"HSE06": 0.25, "r²SCAN": 0.21, "PBEsol": 0.18}, "parts_of_PBEsol's_shift_eV": {"initial_state": 0.18, "final_state": 0.0}, "change_eV": {"HSE06": 0.1, "r²SCAN": 0.09, "PBEsol": 0.08}, "parts_of_PBEsol's_change_eV": {"initial_state": 0.09, "final_state": -0.01}}, {"atom": "O159", "which": "3.3 Å from the defect's centre", "place": "1.5 Å into the amorphous HfO₂ from interface 1", "bonds_angstrom": {"H203": 0.965, "Hf74": 2.13, "Hf64": 2.141}, "bond_angles_degrees": [95, 119, 121], "iao_charge": -0.76, "O 1s shift, eV": {"HSE06": 1.83, "r²SCAN": 1.81, "PBEsol": 1.66}, "parts_of_PBEsol's_shift_eV": {"initial_state": 1.01, "final_state": 0.65}, "change_eV": {"HSE06": 0.32, "r²SCAN": 0.32, "PBEsol": 0.3}, "parts_of_PBEsol's_change_eV": {"initial_state": 0.33, "final_state": -0.03}}], "near_atoms_angstrom": {"H211": [0.0, 0.0, 0.0], "O162": [0.1, -0.1, 0.96], "O122": [-1.94, 0.59, -0.23], "Hf68": [-1.3, 1.89, 1.1], "Hf64": [1.76, -1.32, 1.34], "H204": [0.86, -2.18, -1.17], "O188": [1.03, -2.47, -0.26], "Hf86": [-2.36, -1.13, 0.72], "O185": [0.66, 2.56, 0.85], "O165": [-1.68, -2.67, -0.52], "O159": [3.19, -0.91, -0.2], "O194": [-1.18, -2.44, 1.94], "O193": [2.85, 0.54, 1.7], "O140": [-2.85, 0.38, 2.16], "O141": [1.09, -0.78, 3.34], "Se27": [-1.51, 0.69, -3.28], "H203": [3.35, -1.56, -0.89], "Hf74": [4.74, -0.34, 1.16]}, "PBEsol's initial-state changes of the near atoms' lines, with no hole, eV": {"O162 1s": 1.09, "O122 1s": 0.31, "Hf68 4f": 0.29, "Hf64 4f": 0.04, "O188 1s": 0.19, "Hf86 4f": 0.09, "O185 1s": 0.22, "O165 1s": 0.17, "O159 1s": 0.33, "O194 1s": 0.17, "O193 1s": 0.14, "O140 1s": 0.3, "O141 1s": 0.12, "Se27 3d": 0.05}}, {"charge": "−1", "net_spin_moment_mu_B": 0, "Fermi levels at which our DFT code's HSE06 has it lowest of the charges that stayed at the defect, in eV over the valence edge of monolayer WSe₂ where that layer comes nearest, in a gap of 1.75 eV": [1.32, 1.75], "place": "1.2 Å into the amorphous HfO₂ from interface 1", "new_bonds_angstrom": {"Hf74–H211": 1.87}, "atoms_with_a_hole": [{"atom": "O162", "which": "5.1 Å from the defect's centre", "place": "2.8 Å into the amorphous HfO₂ from interface 1", "bonds_angstrom": {"Hf68": 2.137, "Hf64": 2.148, "Hf86": 2.233}, "bond_angles_degrees": [92, 122, 146], "iao_charge": -0.83, "O 1s shift, eV": {"HSE06": -0.44, "r²SCAN": -0.41, "PBEsol": -0.41}, "parts_of_PBEsol's_shift_eV": {"initial_state": -0.32, "final_state": -0.09}, "change_eV": {"HSE06": -0.24, "r²SCAN": -0.23, "PBEsol": -0.22}, "parts_of_PBEsol's_change_eV": {"initial_state": -0.24, "final_state": 0.02}, "size_check_eV": 0.02}, {"atom": "Hf74", "which": "bonded to the added H", "place": "2.7 Å into the amorphous HfO₂ from interface 1", "bonds_angstrom": {"H211": 1.869, "O174": 2.027, "O168": 2.067, "O182": 2.182, "O159": 2.186, "O193": 2.195, "O109": 2.507}, "iao_charge": 1.4, "Hf 4f shift, eV": {"HSE06": -0.93, "r²SCAN": -0.88, "PBEsol": -0.82}, "parts_of_PBEsol's_shift_eV": {"initial_state": -0.73, "final_state": -0.09}, "change_eV": {"HSE06": -1.08, "r²SCAN": -1.0, "PBEsol": -0.93}, "parts_of_PBEsol's_change_eV": {"initial_state": -0.82, "final_state": -0.11}, "size_check_eV": 0.06}, {"atom": "O159", "which": "2.6 Å from the defect's centre", "place": "1.6 Å into the amorphous HfO₂ from interface 1", "bonds_angstrom": {"H203": 0.958, "Hf64": 2.072, "Hf74": 2.186}, "bond_angles_degrees": [104, 122, 124], "iao_charge": -0.75, "O 1s shift, eV": {"HSE06": 0.95, "r²SCAN": 0.97, "PBEsol": 0.88}, "parts_of_PBEsol's_shift_eV": {"initial_state": 0.12, "final_state": 0.76}, "change_eV": {"HSE06": -0.56, "r²SCAN": -0.52, "PBEsol": -0.48}, "parts_of_PBEsol's_change_eV": {"initial_state": -0.57, "final_state": 0.09}, "size_check_eV": 0.01}], "near_atoms_angstrom": {"H211": [0.0, 0.0, 0.0], "Hf74": [0.26, -1.16, 1.45], "O159": [-1.41, -2.11, 0.4], "O174": [2.25, -0.9, 1.22], "O197": [0.11, 1.73, 2.11], "O193": [-1.68, -0.37, 2.12], "Se46": [0.57, -0.3, -2.83], "H203": [-1.31, -2.82, -0.24], "Hf73": [-1.94, 1.66, 2.13], "O168": [0.93, -3.11, 1.3], "O182": [0.71, -0.53, 3.49], "O132": [-1.79, 3.25, 0.75], "O195": [3.62, 1.33, -0.02], "Se39": [-2.72, -0.29, -2.85], "Se18": [-1.06, 2.58, -2.83], "Hf64": [-2.94, -2.1, 1.8], "O109": [-1.03, -2.53, 3.1], "O162": [-4.77, -0.99, 1.62]}, "PBEsol's initial-state changes of the near atoms' lines, with no hole, eV": {"Hf74 4f": -0.82, "O159 1s": -0.57, "O174 1s": -0.36, "O197 1s": -0.26, "O193 1s": -0.26, "Se46 3d": -0.21, "Hf73 4f": -0.12, "O168 1s": -0.41, "O182 1s": -0.32, "O132 1s": -0.19, "O195 1s": -0.2, "Se39 3d": -0.12, "Se18 3d": -0.12, "Hf64 4f": -0.34, "O109 1s": -0.47}}], "agreement_of_the_functionals_on_the_changes": {"margin": 0.1, "all methods": {"on_each_atom's_sign": {"agree": 5, "disagree": 0, "too_close_to_tell": 1}, "on_each_pair's_order": {"agree": 15, "disagree": 0}}, "r²SCAN against HSE06": {"on_each_atom's_sign": {"agree": 5, "disagree": 0, "too_close_to_tell": 1}, "on_each_pair's_order": {"agree": 15, "disagree": 0}, "mean_difference": 0.0167, "mean_absolute_difference_as_percent_of_the_mean_size": 3.7, "mean_absolute_difference_in_changes_between_atoms_as_percent_of_their_mean_size": 3.5}, "PBEsol against HSE06": {"on_each_atom's_sign": {"agree": 5, "disagree": 0, "too_close_to_tell": 1}, "on_each_pair's_order": {"agree": 15, "disagree": 0}, "mean_difference": 0.00333, "mean_absolute_difference_as_percent_of_the_mean_size": 11.0, "mean_absolute_difference_in_changes_between_atoms_as_percent_of_their_mean_size": 10.9}}, "median minutes for one hole on 32 CPUs, with each functional starting from the last one's orbitals": {"PBEsol": 6.1, "r²SCAN": 5.4, "HSE06": 31.6}, "run_times": ["single points of the ground state in VASP, in PBEsol, then r²SCAN, then HSE06, 3 runs (210 to 211 atoms): 3,250 to 3,666 s each on 32 vCPUs (AMD EPYC, Intel Xeon).", "single points with a core hole in VASP, in PBEsol, then r²SCAN, then HSE06, 15 runs (210 to 211 atoms): 2,123 to 4,719 s each on 32 vCPUs (AMD EPYC, Intel Xeon)."]}